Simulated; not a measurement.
{"material": "amorphous Al₆₁Ge₃₄B₅ oxide", "family": "silicate glasses and oxynitrides", "design": {"base": "Al", "second": "Ge", "second_percent": 34, "third": "B", "third_percent": 5, "fourth": null, "fourth_percent": 0, "nitrogen": 0}, "nominal_atomic_percent": {"Al": 22.85, "B": 1.87, "Ge": 12.73, "O": 62.55}, "method": "One cell of this glass, which learned potentials quenched from the melt and DFT then relaxed. One cell's values scatter about the glass's. Springs kept the hot anions from pairing. So fast a quench leaves more disorder than a real glass has, and the composition may really crystallise or unmix. VASP then calculated the cells in r²SCAN+rVV10 at one k-point, without spin. A cell counts as relaxed if no force is over 0.15 eV/Å. A learned potential proposes how the ions follow a strain or a field, and directions in which it slides are pinned. That can leave one cell's modulus a fifth too high. The moduli are Voigt's averages, an upper bound. Neighbours are counted within 1.32 times the cation's usual distance to its three nearest anions, and their means are over the cations. The mean bond length averages each kind of bond's median. The formation energy is from the elements' crystals and molecules, whose runs had their own cutoff and k-meshes, with no correction. The electrons' responses are plain r²SCAN's. The spectrum is of independent electrons on a finer mesh, with the empty bands raised by HSE06's shift. Tauc's line is fitted where α is 30,000 to 200,000 per cm, and no gap is given where it ends well below the cells' lowest transitions. The index is at 633 nm, from ε∞ in a finite field, with that spectrum's dispersion.", "check_against_measurements": {"summary": "Against measurements on dense films and bulk glasses of oxides and oxynitrides, this method's mean error, and its root-mean-square error in a change, were: density 1% low and 5% (45 cases); Young's modulus 18% low and 21% (29 cases); index 1% high and 3% (34 cases); dielectric constant κ 3% low and 37% (76 cases); Tauc gap 13% low and 23% (31 cases, and 1 with no value). Over amorphous materials of all sorts, they were 1% high and 2% for 50 bond lengths, and 1% high and 13% for 53 coordination numbers. No formation energy or thermal conductivity was compared.", "properties": {"density": {"bar": "met", "least_change_taken_as_resolved": "12%"}, "Young's modulus": {"bar": "missed, with an error in a change of 21% (23% among films), against a bar of 11% and 64% for predicting no change", "least_change_taken_as_resolved": "26%"}, "refractive index": {"bar": "missed, with an error in a change of 4.1% among films, against a bar of 3.5% and 19% for predicting no change", "least_change_taken_as_resolved": "7%"}, "dielectric constant κ": {"bar": "missed, with an error in a change of 37% (45% among films), against a bar of 15% and 90% for predicting no change", "least_change_taken_as_resolved": "45%"}, "Tauc gap": {"bar": "missed, with an error in a change of 23%, against a bar of 9% and 39% for predicting no change", "least_change_taken_as_resolved": "26%"}, "mean bond length": {"bar": "missed, with an error in a change of 2.7% among films, against a bar of 2% and 22% for predicting no change", "least_change_taken_as_resolved": "4%"}, "mean coordination number": {"bar": "missed, with an error in a change of 13% (15% among films), against a bar of 10% and 69% for predicting no change", "least_change_taken_as_resolved": "17%"}}}, "atoms_in_the_cell": {"Al": 22, "B": 2, "Ge": 12, "O": 60}, "density_g_per_cm3": 3.702, "youngs_modulus_gpa": 116.145, "mean_coordination": 4.472, "mean_bond_length_angstrom": 1.79, "formation_energy_ev_per_atom": -2.622, "bulk_modulus_gpa": 106.3, "shear_modulus_gpa": 44.065, "failures": [], "structure_from_the_learned_potential": {"cubic_cell_side_angstrom": 10.318, "positions_angstrom": {"Al": [[5.944, 1.941, 0.371], [8.248, 5.394, 4.516], [3.029, 0.09, 1.385], [2.228, 8.385, 8.936], [5.524, 3.824, 4.984], [4.353, 6.342, 3.587], [1.616, 7.447, 1.981], [5.426, 1.631, 7.378], [3.345, 4.954, 0.941], [6.961, 2.685, 2.991], [2.95, 4.753, 6.009], [5.961, 5.078, 1.036], [3.572, 9.729, 6.923], [4.705, 9.8, 9.737], [1.131, 5.455, 9.68], [9.372, 8.195, 3.925], [5.441, 7.606, 8.068], [6.945, 7.938, 0.555], [0.341, 9.348, 6.649], [0.487, 6.194, 7.056], [9.0, 6.27, 1.619], [6.733, 7.702, 5.053]], "B": [[10.249, 4.053, 2.75], [1.324, 3.022, 4.559]], "Ge": [[4.898, 4.319, 8.336], [8.646, 0.82, 9.333], [2.161, 7.726, 4.946], [9.514, 1.666, 5.017], [9.43, 3.464, 7.681], [7.679, 9.762, 6.735], [4.733, 0.701, 4.214], [7.671, 5.775, 7.326], [1.769, 2.857, 1.089], [10.109, 9.473, 1.15], [9.511, 7.702, 9.194], [7.222, 10.092, 2.714]], "O": [[3.034, 3.582, 2.037], [1.821, 9.622, 7.544], [8.077, 6.986, 3.704], [5.846, 8.397, 9.604], [9.877, 6.123, 10.305], [5.418, 3.34, 6.657], [0.144, 3.403, 1.588], [1.832, 6.203, 5.844], [4.226, 5.035, 4.802], [7.886, 4.195, 8.063], [8.316, 1.773, 3.806], [9.379, 3.123, 5.979], [0.33, 4.687, 8.072], [3.797, 8.151, 7.95], [7.27, 6.238, 1.012], [5.376, 2.366, 3.931], [1.39, 9.232, 1.952], [1.819, 1.203, 0.785], [9.138, 4.875, 2.823], [9.675, 2.062, 8.657], [5.323, 2.715, 8.993], [4.607, 0.778, 0.608], [7.012, 1.026, 6.809], [10.083, 7.831, 7.406], [2.204, 3.286, 5.514], [3.568, 0.204, 3.066], [2.13, 6.271, 0.818], [6.302, 10.125, 4.226], [1.574, 6.728, 8.55], [9.467, 0.637, 0.546], [8.661, 9.648, 8.31], [8.227, 8.735, 5.344], [5.321, 7.555, 4.161], [8.691, 8.318, 0.471], [6.883, 1.255, 1.897], [3.168, 9.113, 0.024], [6.429, 3.447, 1.352], [0.553, 8.713, 9.864], [6.31, 8.498, 6.775], [2.076, 4.014, 10.074], [6.983, 0.994, 9.614], [0.827, 1.742, 4.353], [7.01, 4.173, 4.057], [2.656, 7.059, 3.388], [4.554, 0.27, 8.188], [4.651, 5.69, 2.032], [0.753, 4.064, 3.834], [9.572, 0.323, 6.149], [3.289, 8.86, 5.412], [6.917, 6.008, 5.739], [7.986, 7.002, 8.57], [9.001, 9.573, 2.795], [9.272, 5.727, 6.097], [0.553, 8.489, 4.979], [10.252, 7.252, 2.509], [6.387, 8.879, 1.84], [3.369, 4.744, 7.669], [5.866, 5.864, 7.99], [4.304, 0.819, 5.917], [4.723, 4.987, 10.065]]}}, "structure_relaxed_by_dft": {"cubic_cell_side_angstrom": 10.315, "positions_angstrom": {"Al": [[5.934, 1.944, 0.371], [8.252, 5.402, 4.505], [3.023, 0.087, 1.389], [2.23, 8.384, 8.944], [5.531, 3.822, 4.984], [4.345, 6.323, 3.584], [1.625, 7.448, 1.981], [5.43, 1.633, 7.384], [3.341, 4.944, 0.933], [6.958, 2.69, 2.984], [2.947, 4.737, 6.002], [5.958, 5.085, 1.03], [3.564, 9.739, 6.932], [4.715, 9.805, 9.745], [1.131, 5.458, 9.673], [9.377, 8.193, 3.926], [5.438, 7.607, 8.064], [6.942, 7.949, 0.563], [0.347, 9.339, 6.65], [0.488, 6.193, 7.052], [8.993, 6.288, 1.613], [6.725, 7.706, 5.033]], "B": [[10.247, 4.061, 2.744], [1.327, 3.005, 4.55]], "Ge": [[4.896, 4.318, 8.328], [8.635, 0.817, 9.338], [2.171, 7.725, 4.948], [9.506, 1.649, 5.015], [9.426, 3.46, 7.676], [7.68, 9.755, 6.73], [4.729, 0.7, 4.223], [7.664, 5.781, 7.314], [1.758, 2.85, 1.079], [10.119, 9.475, 1.156], [9.505, 7.712, 9.189], [7.243, 10.113, 2.735]], "O": [[3.025, 3.575, 2.038], [1.818, 9.627, 7.555], [8.071, 6.995, 3.689], [5.844, 8.396, 9.606], [9.874, 6.124, 10.298], [5.424, 3.341, 6.658], [0.136, 3.409, 1.577], [1.841, 6.196, 5.845], [4.226, 5.023, 4.801], [7.879, 4.194, 8.053], [8.291, 1.745, 3.81], [9.379, 3.114, 5.969], [0.329, 4.687, 8.066], [3.795, 8.153, 7.95], [7.263, 6.246, 1.009], [5.379, 2.368, 3.933], [1.41, 9.234, 1.958], [1.809, 1.191, 0.777], [9.139, 4.893, 2.821], [9.669, 2.059, 8.661], [5.321, 2.711, 8.994], [4.591, 0.79, 0.611], [7.021, 1.029, 6.82], [10.083, 7.827, 7.396], [2.208, 3.267, 5.509], [3.568, 0.206, 3.067], [2.135, 6.271, 0.817], [6.298, 10.113, 4.245], [1.574, 6.734, 8.545], [9.453, 0.641, 0.56], [8.66, 9.628, 8.322], [8.226, 8.73, 5.334], [5.298, 7.546, 4.165], [8.693, 8.31, 0.482], [6.87, 1.263, 1.897], [3.178, 9.108, 0.027], [6.428, 3.453, 1.343], [0.558, 8.718, 9.867], [6.311, 8.49, 6.77], [2.074, 4.013, 10.067], [6.966, 0.975, 9.62], [0.817, 1.724, 4.337], [7.017, 4.172, 4.055], [2.654, 7.045, 3.388], [4.561, 0.269, 8.193], [4.647, 5.674, 2.032], [0.752, 4.054, 3.831], [9.571, 0.314, 6.16], [3.284, 8.879, 5.414], [6.918, 6.013, 5.72], [7.982, 7.005, 8.559], [9.025, 9.579, 2.805], [9.276, 5.724, 6.083], [0.553, 8.479, 4.98], [10.256, 7.261, 2.503], [6.408, 8.893, 1.855], [3.359, 4.732, 7.663], [5.857, 5.869, 7.972], [4.303, 0.831, 5.929], [4.72, 4.992, 10.058]]}}, "run_times": ["melt and quench on the learned potential PET-MAD-S 1.6 (with VASP's single points, to correct its pressure), 6 runs (96 to 104 atoms): 7,726 to 10,232 s each on 4 vCPUs (AMD EPYC).", "r²SCAN+rVV10 relaxation in VASP, 6 runs (96 to 104 atoms): 420 to 774 s each on 16 vCPUs (AMD EPYC, Intel Xeon).", "r²SCAN response to a field in VASP, 4 runs (96 to 104 atoms): 414 to 2,269 s each on 16 vCPUs (AMD EPYC, Intel Xeon).", "r²SCAN+rVV10 force constants in VASP, 4 runs (96 to 104 atoms): 928 to 1,164 s each on 16 vCPUs (AMD EPYC).", "r²SCAN+rVV10 elastic constants in VASP, 6 runs (96 to 104 atoms): 1,244 to 1,826 s each on 16 vCPUs (AMD EPYC, Intel Xeon).", "HSE06 levels in VASP, 4 runs (96 to 104 atoms): 101 to 277 s each on 16 vCPUs (AMD EPYC, Intel Xeon).", "r²SCAN optical spectrum in VASP, 4 runs (96 to 104 atoms): 363 to 626 s each on 16 vCPUs (AMD EPYC, Intel Xeon)."]}